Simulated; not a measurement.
{"formula": "CoC4N6", "space_group": "Pnnm", "property": "band gap and magnetic moments under pressure", "method": {"name": "r²SCAN, from cells of slightly less and more volume with the shape and atoms relaxed, at 0 K", "program": "dft", "known_error": "In our tests of r²SCAN on nine mostly stiff crystals without moments, the gap's dE/d ln V was on average 1.0 eV from the measured one and its dE/dP 7 meV per GPa, though a soft crystal's error per GPa can be many times that, and those tests say nothing of a magnet's slopes."}, "notes": ["The remaining notes are on the crystal's structure and ground state.", "r²SCAN can choose the wrong magnetic order, or give one to a crystal that really has none."], "caution": "Some of these results are doubtful; see the notes after them.", "values": {"gap_slope_with_pressure_meV_per_GPa": null, "gap_slope_with_log_volume_eV": null, "least_direct_gap_slope_with_log_volume_eV": -0.57, "log_moment_slope_with_log_volume": 0.02, "hydrostatic_bulk_modulus_GPa": 8.4}, "structure": {"cell": {"a": 6.029, "b": 7.057, "c": 7.38}, "sites": [["Co", "2a", 0, 0, 0], ["C", "8h", 0.2516, 0.3392, 0.1529], ["N", "4g", 0.1837, 0.2664, 0], ["N", "8h", 0.1964, 0.8945, 0.205]], "relaxed_in": "r²SCAN", "starting_structure": "a measured one from the Crystallography Open Database"}, "ground_state": {"method": "r²SCAN", "program": "dft", "energy_above_hull_meV_per_atom": 333, "band_gap_eV": 1.33, "magnetic_order": "ferromagnetic"}, "notes_on_the_results": {"notes": ["With 2% less and more volume (steps of 0.02 in ln V), and the shape and atoms relaxed, in the same magnetic order, the pressure changes by +0.22 and −0.12 GPa, which is a bulk modulus of 8.4 GPa. Each 1% of volume changes a by 0.99%, b by 0.04% and c by −0.04%.", "The r²SCAN gap changes by −9 meV when squeezed and by −6 meV when stretched. Those make no single slope, as the top of the valence bands moves to another k-point when stretched. The squeezed side alone gives a dE/d ln V of 0.44 eV and the stretched side −0.28, and neither counts as a result.", "The least direct gap changes by +8 meV when squeezed and by −15 meV when stretched, so its dE/d ln V is −0.57 eV and its dE/dP is 67.7 meV per GPa. The two sides differ, so that slope is rough.", "The integral of the spin density's size, which is 0.29 μB per atom, changes by −0.03% when squeezed and by +0.05% when stretched, so d ln m/d ln V is 0.02. The net moment doesn't change.", "A slope of under 1 eV in the volume is within the method's error, so even its sign is unsure.", "The remaining notes are on the crystal's structure and ground state.", "Without a U, the gap in r²SCAN of a compound with moments on an open d shell can be several times too narrow."]}, "run_times": {"this_property": ["r²SCAN relaxation in a fixed cell, 8 runs (22 atoms, 120 k-points, spin-polarised): from 21 s (1 step) to 57 s (6 steps) on 16 vCPUs (AMD EPYC), summing to 5.0 min.", "r²SCAN single point with band energies, 3 runs (22 atoms, 120 k-points, spin-polarised): from 16 s (bands at 48 k-points) to 19 s (bands at 49 k-points) on 16 vCPUs (AMD EPYC), summing to 54 s.", "Together these used 94 vCPU-minutes."]}}